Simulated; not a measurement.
{"property": "adsorption energy", "adsorbate": "CF3COOH", "adsorbate_name": "trifluoroacetic acid", "adsorbate_formula": "C2HF3O2", "surface": "bare monoclinic HfO₂(-111)", "series": ["Adsorption of the carboxylic acids, RCOOH, on bare monoclinic HfO₂(-111), changing the group R", "Adsorption of CF3COOH on bare oxides, changing the oxide", "Adsorption of CF3COOH on monoclinic HfO₂(-111), changing how the surface is ended"], "definition": "The energy of the slab with one adsorbate, less those of the relaxed clean slab and the free adsorbate, so that a negative one means binding. It has no zero-point, thermal or spin–orbit term.", "method": "Plane-wave PAW DFT, with a dipole correction and Gaussian smearing of 0.01 eV, extrapolated to none. r²SCAN+rVV10 relaxed the slabs at a cutoff of 570 eV with the Γ point. rev-vdW-DF2, RPBE-D3, HSE06-D3 and ωB97M-V are self-consistent single points on those structures, at 510 eV (570 for ωB97M-V). D3 is the dftd3 library's, with zero damping for RPBE and Becke–Johnson damping for HSE06. The free adsorbate is in a box, at Γ. The DFT code's cutoffs are the middle of a smooth edge, and its single points have its search for lower electronic states. The slab's runs have no spin, and that with the adsorbate was tested for a magnetic state.", "slab": "The slab was cut from the bulk crystal, with 3 trilayers, of which the lowest is held. Its back is bare and relaxed. Its cell has 72 O and 36 Hf, and one adsorbate on one side, which is 0.76 per nm².", "search": "The learned potential PET-MAD with D3 and another learned potential proposed poses from 240 starts and 48 further moves. DFT took a few steps in 13 trials, and went on to relax 5. The search was for the whole molecule, and didn't look for its reactions, whose products may lie much lower. Starts were put in contact, so a barrier may lie between the gas and a structure here.", "known_errors": "Against 25 measured energies of small molecules on bare MgO, TiO₂ and ZnO, r²SCAN+rVV10 passed our check. It missed them by 0.12 eV on average (20% of their mean), always binding too strongly, and changes between like cases by 0.08 eV (23%). The other methods' errors in the energies were 9% in rev-vdW-DF2, 17% in RPBE-D3, 24% in HSE06-D3 and 19% in ωB97M-V. None of those adsorbates had F, so this case counts as unchecked. In 76 adsorptions of molecules on silicon and, less often, its oxide and nitride, mostly weak ones, the mean differences from our values corrected to CCSD(T) were 8% (0.05 eV) for r²SCAN+rVV10, 10% for rev-vdW-DF2, 12% for ωB97M-V, 15% for RPBE-D3 and 17% for HSE06-D3. In 70 random cases, two searches that were at least as thorough as this one differed by over 0.05 eV in five (by up to 1.2 eV, or about 50%), and in a sixth only one of them found a minimum with the molecule whole. So a lower structure is missed in a few per cent or more. In 25 cases, 1.3 to 2 times the area moved the energy by 0.02 eV on average (1%), and 0.19 at most. In 27 cases on nine crystalline faces, a slab half as thick again moved it by 0.01 eV on average (1%) and 0.08 at most, but on rutile TiO₂(110) the thickness moved it by up to 0.3 eV (12%).", "adsorption_energy_eV": {"r²SCAN+rVV10": -2.32, "rev-vdW-DF2": -1.88, "RPBE-D3": -1.43, "HSE06-D3": -2.3, "ωB97M-V": -2.29}, "agreement": "The 5 functionals agree on the sign. They span 0.89 eV, or 38% of r²SCAN+rVV10's value.", "lower_product_from_another_start": {"about": "So in r²SCAN+rVV10 the whole adsorbate is at best metastable. The barrier to this wasn't calculated and may be high, and other products may lie lower.", "binding": "It is split into C2F3O2 (bonded to the surface's Hf) and H (bonded to the surface's O). Within the adsorbate 1 O–H bond opened.", "energy_from_the_same_zero_eV": {"r²SCAN+rVV10": -3.11, "rev-vdW-DF2": -2.7, "RPBE-D3": -2.36, "HSE06-D3": -2.99, "ωB97M-V": -3.21}}, "in_r²SCAN+rVV10": {"geometry": {"about": "A bond here is a distance within 0.4 Å of the sum of two covalent radii, or 0.3 Å with H.", "binding": "2 of its O are each bonded to 1 Hf of the surface; 1 of its C is bonded to 1 O of the surface. It donates 1 hydrogen bond. Within the slab 1 Hf–O bond opened.", "bonds_to_the_surface": {"adsorbate O (which had bonds to 1 C) to surface Hf (which had bonds to 6 O)": {"ang": [2.05], "bond_index_ICOBI": [0.66]}, "adsorbate O (which had bonds to 1 C and 1 H) to surface Hf (which had bonds to 6 O)": {"ang": [2.24], "bond_index_ICOBI": [0.37]}, "adsorbate C (which had bonds to 1 C and 2 O) to surface O (which had bonds to 3 Hf)": {"ang": [1.4], "bond_index_ICOBI": [0.91]}}, "hydrogen_bonds_ang": [{"adsorbate O–H···O": 1.81}], "height_of_its_lowest_O_over_the_outermost_O_ang": 0.68, "its_most_changed_bonds_free_and_adsorbed_ang": {"C–O": [[1.335, 1.473], [1.194, 1.313]], "O–H": [[0.969, 0.995]], "C–F": [[1.326, 1.34], [1.34, 1.336], [1.34, 1.337]]}, "largest_move_in_the_slab_but_for_H_ang": {"O": 1.0}, "shortest_distance_to_its_periodic_images_ang": 9.05}, "parts_of_the_energy_eV": {"straining_the_slab": 1.64, "straining_the_adsorbate": 2.26, "joining_the_two_in_those_shapes": -6.22}, "rVV10's_term_within_the_whole_eV": -0.38, "bader_charges_e": {"net_on_the_adsorbate's_atoms": -0.17, "at_its_closest_bonds_before_and_after": {"adsorbate O (which had bonds to 1 C)": [-1.18, -1.28], "adsorbate O (which had bonds to 1 C and 1 H)": [-1.14, -1.16], "surface Hf (which had bonds to 6 O)": [2.69, 2.7], "adsorbate C (which had bonds to 1 C and 2 O)": [1.75, 1.71]}}, "dipole_of_the_free_adsorbate_debye": 2.21, "shift_of_the_vacuum_level_on_adsorption_eV": 0.41, "other_relaxed_structures": [{"binding": "2 of its O are each bonded to 1 Hf of the surface; 1 of its C is bonded to 1 O of the surface; 1 of its F is bonded to 1 Hf of the surface.", "closest_bonds": ["adsorbate O (which had bonds to 1 C) to surface Hf (which had bonds to 6 O), 2.09 Å", "adsorbate O (which had bonds to 1 C and 1 H) to surface Hf (which had bonds to 6 O), 2.36 Å"], "energy_from_the_same_zero_eV": -2.06}], "structure": {"about": "In Å, from the slab's nearest atom, with z along the outward normal.", "cell_ang": [[11.87, 0.0, 0.0], [-4.945, 11.033, 0.0], [0.0, 0.0, 30.0]], "adsorbate": ["O -1.66 -1.23 0.70", "C -0.21 -1.04 0.91", "O 0.51 -2.11 0.67", "C -0.04 -0.53 2.36", "F -0.40 -1.47 3.23", "F 1.23 -0.20 2.58", "F -0.80 0.56 2.58", "H -2.01 -2.16 0.72"], "nearest_atoms_of_the_slab": ["O 0.00 0.00 0.00", "O -3.17 -3.34 -0.01", "Hf 0.96 -3.08 -1.07", "Hf -1.70 -0.32 -1.35", "O -3.62 -0.92 -1.16", "O -0.99 -2.28 -1.83", "O -0.32 -4.59 -0.49", "O 2.92 -2.33 -1.14", "Hf -2.15 -4.29 -1.45", "O 2.96 0.24 -0.02", "Hf -4.80 -2.59 -0.93", "Hf 1.52 1.23 -0.91", "O -2.78 1.42 -1.17", "O 2.17 -4.72 -0.95", "O -0.37 1.16 -2.15"]}}, "orbital_levels_from_the_vacuum_eV": {"about": "A thin slab's edges differ from a thick crystal's, and may be those of either face. An empty level within 1.2 eV of the vacuum is left out.", "r²SCAN+rVV10": {"clean_slab_over_the_whole_zone": {"highest_filled": -6.84, "lowest_empty": -2.36}, "free_adsorbate": {"highest_filled": -7.88, "lowest_empty": -2.14}, "clean_slab_on_the_mesh": {"highest_filled": -6.86, "lowest_empty": -2.3}, "with_the_adsorbate_on_the_mesh": {"highest_filled": -7.27, "lowest_empty": -2.75, "shares_of_those_on_the_adsorbate": [0.0, 0.0]}}, "HSE06": {"clean_slab_over_the_whole_zone": {"highest_filled": -7.52, "lowest_empty": -1.91}, "free_adsorbate": {"highest_filled": -8.9, "lowest_empty": -1.68}, "with_the_adsorbate_on_the_mesh": {"highest_filled": -7.99, "lowest_empty": -2.33, "shares_of_those_on_the_adsorbate": [0.0, 0.0]}}}, "runs_below": "They are those on the slab with its adsorbate, and any that ran out of memory. The references' had like inputs, and are left out with their warnings. The first steps were stopped after six on purpose, which the DFT code can call a failure.", "run_times": ["relaxations with a learned potential, and not DFT (116 atoms): 57 s on one shared H100.", "search for poses with the learned potential PET-MAD-S 1.6.0 and D3 (116 atoms): 1,014 s on 16 vCPUs (AMD EPYC).", "r²SCAN+rVV10 first steps from several poses in the DFT code, 4 runs (116 atoms): 467 to 1,712 s each on 8 vCPUs (AMD EPYC, Intel Xeon).", "r²SCAN+rVV10 relaxation, 3 runs (116 atoms): 189 to 472 s each on 8 vCPUs (Intel Xeon).", "r²SCAN+rVV10 single point, 3 runs (116 atoms): 346 to 1,048 s each on 8 vCPUs (AMD EPYC, Intel Xeon).", "rev-vdW-DF2 and RPBE single points, 2 runs (116 atoms): 143 to 146 s each on 8 vCPUs (Intel Xeon).", "HSE06 single point, 2 runs (116 atoms): 1,558 to 1,960 s each on 8 vCPUs (Intel Xeon).", "run in the DFT code that needed more memory, 2 runs: 1,692 to 1,891 s each on 8 vCPUs (Intel Xeon).", "ωB97M-V single point, 2 runs (116 atoms): 1,997 to 5,037 s each on 16 vCPUs (AMD EPYC, Intel Xeon)."]}